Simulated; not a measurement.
{"formula": "Ba3Pd2Ga2", "space_group": "Immm", "property": "relaxed structure and formation energy", "method": {"name": "r²SCAN", "program": "our DFT code", "known_error": "On alloys and other crystals with few anions or none in our tests, it missed measured formation enthalpies by 0.05 eV per atom and volumes by 1.5% on average. Its competing phases and elements may have used any of our builds. Put on one zero, their energies agreed within 0.13 meV per atom in nine of ten, but about one magnetic run in fifty ended in another state."}, "notes": ["A learned potential took the relaxation's first steps, and DFT finished it. No distortion of lower symmetry was looked for, except any that an order of spins or orbitals brings, so the crystal may be unstable against one.", "The hull is built from a list of measured and predicted phases of these elements, in the same method. Most of those were relaxed by a learned potential and then loosely by DFT, which in a few left the potential's cell as it was.", "In our tests the cohesive energies of 22 transition metals missed by 0.4 eV per atom on average, and a compound carries its elements' errors in proportion.", "The states at the Fermi level are averaged over about 0.1 eV.", "A label such as Ba1 counts that element's sites, in the structure's order.", "The formation energy is relative to bcc Ba, fcc Pd (ferromagnetic in r²SCAN, unlike the real metal; the moments lower that metal by about 10 meV per Pd atom) and α-Ga."], "values": {"formation_energy_eV_per_atom": -0.572, "energy_above_hull_meV_per_atom": 48, "cohesive_energy_eV_per_atom": 3.43, "band_gap_eV": 0.0, "states_at_fermi_level_per_eV_per_atom": 0.49, "unenhanced_sommerfeld_coefficient_mJ_per_K2_per_mol_of_atoms": 1.16, "density_g_per_cm3": 6.04, "volume_Å3_per_atom": 30.03, "magnetic_order": "none", "dimensions_of_bonding": 3, "is_polar": false, "nearest_neighbours_Å": {"Ga–Ga": 2.52, "Pd–Ga": 2.58, "Ba–Pd": 3.26}, "neighbours": {"Ba1": "4 Pd at 3.48 Å, 8 Ga at 3.62 Å and 4 Ba at 4.15 Å", "Ba2": "5 Pd (1 at 3.26 and 4 at 3.55 Å), 2 Ga at 3.32 Å and 6 Ba (4 at 4.06 and 2 at 4.15 Å)", "Pd": "2 Ga at 2.58 Å (127° apart) and 7 Ba (1 at 3.26, 2 at 3.48 and 4 at 3.55 Å)", "Ga": "1 Ga at 2.52 Å, 2 Pd at 2.58 Å and 6 Ba (2 at 3.32 and 4 at 3.62 Å)"}, "lowest_mixture_of_other_formulas": [{"formula": "BaPdGa", "space_group": "P2_13", "share_of_atoms": 0.657, "formation_energy_eV_per_atom": -0.705, "structure_is_from": "Alexandria"}, {"formula": "Ba2Pd", "space_group": "R3m", "share_of_atoms": 0.2, "formation_energy_eV_per_atom": -0.452, "structure_is_from": "OQMD"}, {"formula": "Ba8Ga7", "space_group": "P2_13", "share_of_atoms": 0.143, "formation_energy_eV_per_atom": -0.468, "structure_is_from": "the Materials Project"}], "energy_above_that_mixture_meV_per_atom": 48}, "structure": {"cell": {"a": 4.607, "b": 4.994, "c": 18.27}, "sites": [["Ba", "2a", 0, 0, 0], ["Ba", "4j", 0.5, 0, 0.189], ["Pd", "4j", 0.5, 0, 0.3676], ["Ga", "4i", 0, 0, 0.4311]], "relaxed_in": "r²SCAN", "before_relaxation": {"source": "a calculated one from the Alexandria database", "space_group": "Immm", "cell": {"a": 4.442, "b": 4.963, "c": 19.722}, "sites": [["Ba", "2a", 0, 0, 0], ["Ba", "4j", 0.5, 0, 0.1842], ["Pd", "4j", 0.5, 0, 0.3655], ["Ga", "4i", 0, 0, 0.4332]]}}, "repeats": [{"of": "relaxation and ground state", "report": ["VASP relaxed Ba₃Pd₂Ga₂ again in r²SCAN, from our DFT code's structure but with its own starting spins, with VASP's own PAW files and energies of the elements. Our DFT code's values are in brackets.", "It has space group Immm, with a = 4.603 Å (4.607 Å), b = 5.009 Å (4.994 Å), c = 18.234 Å (18.270 Å), and no atom shifted by more than 0.003 Å within the cell.", "Formation energy: −0.573 eV per atom (−0.572).", "Volume: 30.03 Å³ per atom (30.03).", "Gap: 0.00 eV (0.00)."], "run_times": {"this_calculation": ["The learned potential PET-OMat, finite-difference Hessian to precondition DFT's relaxation (7 atoms): 11 s on 4 vCPUs (AMD EPYC)."]}}], "notes_on_the_results": {"notes": ["Another structure of this formula, one built by analogy with a form of Ca₃Pd₂Ga₂, in space group Pbcm, lies 1 meV per atom below the crystal, which counts as a tie, and its volume is about 6% smaller.", "No lower state came from starting with parallel or opposed spins."]}, "run_times": {"relaxation_and_ground_state": ["The learned potential PET-MAD, first guess at the structure, which DFT may not use (7 atoms): 15 s on 4 vCPUs (AMD EPYC).", "Our DFT code, r²SCAN single point, 9 runs (7 atoms): from 5 s (160 k-points, light settings) to 31 s (160 k-points, spin-polarised, light settings) on 4 vCPUs (AMD EPYC), summing to 2.2 min.", "Our DFT code, r²SCAN single point, 3 runs (14 atoms, spin-polarised, light settings): from 11 s (80 k-points) to 22 s (100 k-points) on 16 vCPUs (AMD EPYC), summing to 54 s.", "Our DFT code, r²SCAN relaxation (7 atoms, 240 k-points, 10 steps): 15 s on 16 vCPUs (AMD EPYC).", "Our DFT code, r²SCAN single point with band energies (7 atoms, 243 k-points, bands at 220 k-points): 9 s on 16 vCPUs (AMD EPYC).", "Together these used 31 vCPU-minutes."]}}